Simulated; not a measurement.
{"formula": "PdCu3", "space_group": "Pm-3m", "property": "plasma frequency and Fermi velocity", "method": {"name": "r²SCAN", "program": "The DFT code and BoltzTraP2 26.3.1", "known_error": "In our tests on 28 metals, its plasma frequencies missed the measured ones by 13% in the median and were mostly too high, most of all in the magnets Fe and FeSn, at 1.7 and 2.6 times the measured."}, "notes": ["BoltzTraP2 interpolated the bands from 385 irreducible k-points. The sums over the Fermi surface are at 300 K, without spin–orbit coupling. The plasma frequency is Drude's, unscreened. All electrons are taken to have one mean free path λ, which isn't calculated. Correlations that make electrons heavier are left out."], "structure": {"cell": {"a": 3.673}, "sites": [["Pd", "1a", 0, 0, 0], ["Cu", "3c", 0, 0.5, 0.5]], "relaxed_in": "r²SCAN", "starting_structure": "a measured one from the Crystallography Open Database"}, "values": {"plasma_frequency_eV": 7.23, "rms_fermi_velocity_1e5_m_per_s": 8.03, "resistivity_times_mean_free_path_1e-16_ohm_m2": 8.19}, "ground_state": {"method": "r²SCAN", "program": "dft", "energy_above_hull_meV_per_atom": 0, "magnetic_order": "none"}, "run_times": {"this_property": ["r²SCAN single point with band energies, 5 runs (4 atoms, 864 k-points): from 6 s (bands at 70 k-points) to 20 s (bands at 320 k-points) on 4 vCPUs (Intel Xeon), summing to 71 s.", "BoltzTraP2, band interpolation and Boltzmann transport, 3 runs (4 atoms, 6 bands): from 13 s (385 irreducible k-points) to 15 s (168 irreducible k-points) on 4 vCPUs (AMD EPYC), summing to 42 s.", "Together these used 7.5 vCPU-minutes."]}}